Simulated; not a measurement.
{"formula": "BAs", "space_group": "F-43m", "property": "a dopant's or impurity's charge states, levels and formation energy", "of": {"defect": "Mo on B's site"}, "series": ["Guests on B's site in BAs (F-43m)", "Mo on B's site in different crystals"], "results": {"r²SCAN": {"method": {"name": "r²SCAN supercell at one k-point, searched from several starting structures in PBEsol, corrected for its size, and set against HSE06's band edges, with the energies of the states that are stable or nearly so from a larger supercell of 128 atoms at four k-points", "program": "VASP 6.6.1 for the supercells and the alignment of the band edges, and our DFT code for the host's permittivities, gap in HSE06 and competing phases, with our own scripts for the search, the relaxations and the size correction", "known_error": "As it's run here, against 33 measured levels of 4d and 5d metals on a site (21 in Si or Ge), this method was 0.18 eV off on average, or 14% of the gap (35% at worst), and mostly too high, where guessing mid-gap is 26% off. Any that it didn't find in the gap (5) count as at its edge. That passed our mark. The tests of the method as it's run here weren't blind: the calculation, and our rules for which values count, were refined after results on those cases had been seen, though nothing was fitted to them. Formation energies were checked only for 8 interstitial 3d metals in Si, and were 0.43 eV (16%) from measured ones on average, and mostly too low.", "formation_energies": "They are VASP's, all lowered by 0.04 eV, which is our DFT code's difference from it on single points at a charge of 0, each with its own elements. That is because VASP's PAW files here are lighter."}, "values": {"host_band_gap_in_HSE06_eV": 1.83, "stable_charges": [1, 0, -1], "transition_levels": [{"charges": "+1/0", "above_valence_band_eV": 0.67, "below_conduction_band_eV": 1.15}, {"charges": "0/-1", "above_valence_band_eV": 1.29, "below_conduction_band_eV": 0.54}], "formation_energy_with_fermi_level_at_valence_band_top_eV": {"+2": 5.21, "+1": 4.41, "0": 5.08, "-1": 6.37}, "formation_energy_with_fermi_level_in_mid_gap_eV": 5.08, "growth_for_these_energies": {"favours_the_defect": "most", "chemical_potentials_from_elements_at_0_K_eV": {"Mo": -0.86, "B": -0.24}, "in_equilibrium_with": ["the phases into which the crystal would decompose, in its place", "elemental As", "solid B₆As from the Materials Project", "solid MoB₂ from the Materials Project"]}, "unpaired_electrons": {"+1": 2, "0": 1, "-1": 0}, "capture_of_a_carrier": {"charge_before": 1, "captures": "electron", "zero_phonon_line_eV": 1.15, "relaxation_energy_eV": 0.1, "mean_phonon_energy_meV": 50, "huang_rhys_factor": 2.0, "classical_barrier_to_nonradiative_capture_eV": 2.84, "emission_peak_if_radiative_eV": 1.06, "emission_width_at_300_K_eV": 0.19}}, "bader_charges": {"method": "Bader's partition of r²SCAN's density in our DFT code, on VASP's structures and spins, in units of e. They are usually much smaller than formal charges.", "by_the_cell's_charge": {"+1": {"guest": 0.76, "atom_that_it_replaces": 0.21, "nearest_neighbours": [{"element": "As", "count": 4, "mean_charge": -0.37, "in_the_perfect_crystal": -0.21}]}, "0": {"guest": 0.59, "atom_that_it_replaces": 0.21, "nearest_neighbours": [{"element": "As", "count": 4, "mean_charge": -0.33, "in_the_perfect_crystal": -0.21}]}, "−1": {"guest": 0.44, "atom_that_it_replaces": 0.21, "nearest_neighbours": [{"element": "As", "count": 4, "mean_charge": -0.3, "in_the_perfect_crystal": -0.21}]}}}, "second_code": {"method": "Our DFT code repeated the stable states in r²SCAN as single points on VASP's structures and spins, with its own PAW files and its own energies of the elements. It then searched each for a lower electronic state, with the spin free and the atoms held. The structures, the band edges, any change in a larger supercell and any hydrogen-like estimate are taken from the first calculation, so those aren't checked.", "levels_above_valence_band": {"(+1/0)": {"VASP_eV": 0.67, "dft_eV": 0.69, "difference_as_percent_of_the_gap": 0.6}, "(0/−1)": {"VASP_eV": 1.29, "dft_eV": 1.3, "difference_as_percent_of_the_gap": 0.6}}, "formation_energy_from_the_elements_in_mid_gap": {"VASP_eV": 4.51, "dft_eV": 4.46, "difference_as_percent": -1.0}, "search_by_charge": {"+1": "It found no state more than 0.05 eV lower.", "0": "It found no state more than 0.05 eV lower.", "−1": "It found no state more than 0.05 eV lower."}}, "g0w0": {"method": "Our DFT code ran G₀W₀ from r²SCAN, without spin–orbit coupling, on the host's own cell, with a k-mesh of 5×5×5, and on the defect's closed shells, with the supercell's 54 sites and one k-point. A closed shell's quasiparticle gives the level with the atoms held, and our own code corrects that for the cell's size, taking its charge as a point. VASP's energy of the relaxation that follows is added where an electron leaves, and subtracted where one arrives. A level that takes several electrons at once is the mean of its steps. These levels weren't converged in the cell's size or checked against measurements, and a d or f level can depend strongly on the functional from which G₀W₀ starts.", "host's_gap_eV": 2.01, "levels": {"(0/−1)": {"r²SCAN's_level_as_percent_of_HSE06's_gap": 70, "G₀W₀'s_level_above_its_valence_band_eV": 1.45, "as_percent_of_its_gap": 72, "steps": [{"from_charge": -1, "to_charge": 0, "G₀W₀'s_level_with_the_atoms_held_eV": 1.52, "r²SCAN's_relaxation_energy_eV": 0.12, "change_in_a_larger_supercell_eV": -0.18}]}}}}, "HSE06": {"method": {"name": "HSE06 supercell at one k-point, with the atoms relaxed from where r²SCAN left them after a search in PBEsol, and corrected for its size, with r²SCAN's changes of energy in a larger supercell of 128 atoms at four k-points", "program": "Our DFT code, after the semilocal runs in VASP 6.6.1, with our own scripts for the search, the relaxations and the size correction", "known_error": "As it's run here, against 33 measured levels of 4d and 5d metals on a site (21 in Si or Ge), this method was 0.12 eV off on average, or 10% of the gap (32% at worst), and mostly too high, where guessing mid-gap is 26% off. Any that it didn't find in the gap (6) count as at its edge. That passed our mark. The tests of the method as it's run here weren't blind: the calculation, and our rules for which values count, were refined after results on those cases had been seen, though nothing was fitted to them."}, "values": {"host_band_gap_eV": 1.83, "stable_charges": [1, 0, -1], "transition_levels": [{"charges": "+1/0", "above_valence_band_eV": 0.6, "below_conduction_band_eV": 1.23}, {"charges": "0/-1", "above_valence_band_eV": 1.28, "below_conduction_band_eV": 0.54}]}}, "DD-RSH-CAM": {"method": {"name": "DD-RSH-CAM supercell at one k-point, with the atoms relaxed from where r²SCAN left them after a search in PBEsol, and corrected for its size, with r²SCAN's changes of energy in a larger supercell of 128 atoms at four k-points", "program": "Our DFT code, after the semilocal runs in VASP 6.6.1, with our own scripts for the search, the relaxations and the size correction", "known_error": "As it's run here, against 31 measured levels of 4d and 5d metals on a site (21 in Si or Ge), this method was 0.17 eV off on average, or 13% of the gap (32% at worst), and mostly too high, where guessing mid-gap is 25% off. Any that it didn't find in the gap (6) count as at its edge. That passed our mark. It gave no value for 2 more. The tests of the method as it's run here weren't blind: the calculation, and our rules for which values count, were refined after results on those cases had been seen, though nothing was fitted to them."}, "values": {"host_band_gap_eV": 1.79, "stable_charges": [1, 0, -1], "transition_levels": [{"charges": "+1/0", "above_valence_band_eV": 0.65, "below_conduction_band_eV": 1.15}, {"charges": "0/-1", "above_valence_band_eV": 1.27, "below_conduction_band_eV": 0.53}], "capture_of_a_carrier": {"charge_before": 1, "captures": "electron", "zero_phonon_line_eV": 1.15, "relaxation_energy_eV": 0.11, "mean_phonon_energy_meV": 52, "huang_rhys_factor": 2.1, "classical_barrier_to_nonradiative_capture_eV": 2.49, "emission_peak_if_radiative_eV": 1.04, "emission_width_at_300_K_eV": 0.2}}}}, "formation_energy_from_the_elements_in_mid_gap": {"about": "The guest comes from its element at 0 K, and any atom that it replaces returns to its own, so no compound limits their chemical potentials. The Fermi level is in the middle of HSE06's gap, and each method has its own lowest charge there. The elements have r²SCAN's structures and magnetic orders in each method, but for weak moments and moves worth under 0.05 eV, and any change that r²SCAN found in a larger supercell is added in each. Unless it's noted otherwise, the r²SCAN and rev-vdW-DF2 values are VASP's, shifted by our DFT code's difference from it on single points in r²SCAN. The HSE06 value comes from the same code and supercells as its levels, with no dispersion forces. The rev-vdW-DF2 value comes from single points in VASP on r²SCAN's structures and spins, at each charge within 0.5 eV of the lowest in r²SCAN. HSE06's and rev-vdW-DF2's formation energies haven't been checked against measurements. HSE06's value rests on elemental Mo, and a hybrid is poorly suited to a metal with partly filled d bands.", "r²SCAN": {"program": "VASP, shifted towards our DFT code", "charge": 0, "energy_eV": 4.46}, "HSE06": {"program": "our DFT code", "charge": 0, "energy_eV": 4.43, "by_charge_with_fermi_level_at_valence_band_top_eV": {"+1": 3.83, "0": 4.43, "−1": 5.72}}, "rev-vdW-DF2": {"program": "VASP, shifted towards our DFT code", "charge": 0, "energy_eV": 4.71}, "agreement": {"on_the_sign": "they agree", "spread_eV": 0.28, "spread_as_percent_of_the_mean_size": 6}}, "explaining_quantities": {"about": "These are for the first supercell, and the charges that came out stable, except those whose energy is only an estimate. Each functional relaxes from the last one's structure, and stops once it's predicted to gain under 8 meV more (16 in r²SCAN, after its first step), so distances may be a few hundredths of an Å off its own minimum, or still the last one's. One k-point can split bonds that should be equal, by as much as 6% for a soft centre in a narrow gap, and so a splitting of that size doesn't show a real distortion. A guest's move off its site may be false too. Orbitals are Kohn–Sham ones at the supercell's one k-point, which misses the band edges, and count from that functional's own valence-band top with no correction for the cell's charge, so they aren't transition levels. The nearest atoms needn't all be bonded.", "host_band_edges_on_r²SCAN's_structure_with_the_mean_potentials_aligned": {"r²SCAN": {"valence_band_top_eV": 0.0, "conduction_band_bottom_eV": 1.37}, "HSE06": {"valence_band_top_eV": -0.3, "conduction_band_bottom_eV": 1.52}}, "host_static_permittivity_in_r²SCAN_principal_values": [9.4, 9.4, 9.4], "r²SCAN": {"moments_and_shares": "within VASP's atomic spheres", "nearest_atoms_of_the_replaced_atom_Å": {"As": [2.07, 2.07, 2.08, 2.08]}, "by_charge": {"+1": {"nearest_atoms_Å": {"As": [2.33, 2.33, 2.38, 2.38]}, "largest_move_of_a_host_atom_Å": 0.36, "the_cell's_moment_μB": 2, "moment_on_the_guest_μB": 1.68, "highest_filled_orbital": {"eV": -0.48, "percent_on_the_guest": 10}, "lowest_empty_orbital": {"eV": 0.81, "percent_on_the_guest": 76}}, "0": {"no_atom_moved_in_this_functional": true, "nearest_atoms_Å": {"As": [2.3, 2.3, 2.34, 2.34]}, "largest_move_of_a_host_atom_Å": 0.31, "the_cell's_moment_μB": 1, "moment_on_the_guest_μB": 0.82, "highest_filled_orbital": {"eV": 0.57, "percent_on_the_guest": 76}, "lowest_empty_orbital": {"eV": 1.16, "percent_on_the_guest": 72}}, "-1": {"no_atom_moved_in_this_functional": true, "nearest_atoms_Å": {"As": [2.29, 2.29, 2.31, 2.31]}, "guest_off_its_site_Å": 0.0, "largest_move_of_a_host_atom_Å": 0.23, "the_cell's_moment_μB": 0, "highest_filled_orbital": {"eV": 0.84, "percent_on_the_guest": 74}, "lowest_empty_orbital": {"eV": 1.98, "percent_on_the_guest": 33}}}}, "HSE06": {"moments_and_shares": "Hirshfeld's and Voronoi's, in our DFT code", "nearest_atoms_of_the_replaced_atom_Å": {"As": [2.07, 2.07, 2.08, 2.08]}, "by_charge": {"+1": {"no_atom_moved_in_this_functional": true, "nearest_atoms_Å": {"As": [2.33, 2.33, 2.38, 2.38]}, "largest_move_of_a_host_atom_Å": 0.36, "the_cell's_moment_μB": 2, "moment_on_the_guest_μB": 1.64, "highest_filled_orbital": {"eV": -0.54, "percent_on_the_guest": 7}, "lowest_empty_orbital": {"eV": 1.47, "percent_on_the_guest": 56}}, "0": {"nearest_atoms_Å": {"As": [2.31, 2.31, 2.36, 2.36]}, "largest_move_of_a_host_atom_Å": 0.31, "the_cell's_moment_μB": 1, "moment_on_the_guest_μB": 0.8, "highest_filled_orbital": {"eV": 0.34, "percent_on_the_guest": 61}, "lowest_empty_orbital": {"eV": 1.87, "percent_on_the_guest": 49}}, "-1": {"nearest_atoms_Å": {"As": [2.28, 2.28, 2.31, 2.31]}, "guest_off_its_site_Å": 0.02, "largest_move_of_a_host_atom_Å": 0.23, "the_cell's_moment_μB": 0, "highest_filled_orbital": {"eV": 0.69, "percent_on_the_guest": 58}, "lowest_empty_orbital": {"eV": 2.5, "percent_on_the_guest": 5}}}}, "DD-RSH-CAM": {"moments_and_shares": "Hirshfeld's and Voronoi's, in our DFT code", "nearest_atoms_of_the_replaced_atom_Å": {"As": [2.07, 2.07, 2.08, 2.08]}, "by_charge": {"+1": {"nearest_atoms_Å": {"As": [2.33, 2.33, 2.38, 2.39]}, "largest_move_of_a_host_atom_Å": 0.38, "the_cell's_moment_μB": 2, "moment_on_the_guest_μB": 1.68, "highest_filled_orbital": {"eV": -0.53, "percent_on_the_guest": 8}, "lowest_empty_orbital": {"eV": 1.56, "percent_on_the_guest": 53}}, "0": {"no_atom_moved_in_this_functional": true, "nearest_atoms_Å": {"As": [2.3, 2.3, 2.34, 2.34]}, "largest_move_of_a_host_atom_Å": 0.31, "the_cell's_moment_μB": 1, "moment_on_the_guest_μB": 0.81, "highest_filled_orbital": {"eV": 0.31, "percent_on_the_guest": 59}, "lowest_empty_orbital": {"eV": 1.86, "percent_on_the_guest": 47}}, "-1": {"nearest_atoms_Å": {"As": [2.28, 2.28, 2.31, 2.31]}, "guest_off_its_site_Å": 0.02, "largest_move_of_a_host_atom_Å": 0.22, "the_cell's_moment_μB": 0, "highest_filled_orbital": {"eV": 0.59, "percent_on_the_guest": 57}, "lowest_empty_orbital": {"eV": 2.47, "percent_on_the_guest": 3}}}}}, "structure": {"host": {"relaxed_in": "r²SCAN", "relaxed_by": "our DFT code", "cell": {"a": 4.784}, "sites": [["B", "4a", 0, 0, 0], ["As", "4c", 0.25, 0.25, 0.25]], "starting_structure": "a measured one from the Crystallography Open Database"}, "defect_in_r²SCAN": {"supercell_vectors_Å": [[-7.177, 0.0, 7.177], [0.0, 7.177, 7.177], [-7.177, 7.177, 0.0]], "the_16_nearest_atoms_from_the_guest_by_charge_Å": {"+1": [["As", -1.41, -1.41, 1.2], ["As", 1.41, 1.41, 1.2], ["As", -1.3, 1.29, -1.52], ["As", 1.3, -1.29, -1.52], ["B", -2.44, 0.02, 2.25], ["B", 2.44, -0.02, 2.25], ["B", -0.02, 2.44, 2.25], ["B", 0.02, -2.44, 2.25], ["B", -2.41, 2.42, -0.19], ["B", 2.42, -2.42, -0.19], ["B", -2.43, -2.43, -0.23], ["B", 2.43, 2.43, -0.23], ["B", -0.01, -2.41, -2.6], ["B", 0.01, 2.41, -2.6], ["B", -2.41, -0.02, -2.6], ["B", 2.41, 0.02, -2.6]], "0": [["As", 1.38, 1.37, 1.23], ["As", -1.38, -1.37, 1.23], ["As", 1.29, -1.3, -1.46], ["As", -1.29, 1.3, -1.46], ["B", -0.01, 2.43, 2.3], ["B", 0.01, -2.43, 2.3], ["B", -2.44, 0.01, 2.31], ["B", 2.44, -0.01, 2.31], ["B", 2.42, -2.41, -0.14], ["B", -2.42, 2.42, -0.14], ["B", -2.42, -2.42, -0.16], ["B", 2.42, 2.42, -0.16], ["B", 2.4, 0.0, -2.55], ["B", -2.4, 0.0, -2.55], ["B", 0.0, -2.41, -2.56], ["B", 0.0, 2.41, -2.56]], "-1": [["As", -1.32, -1.32, 1.33], ["As", 1.32, 1.32, 1.33], ["As", 1.33, -1.33, -1.33], ["As", -1.33, 1.34, -1.33], ["B", -2.41, -2.41, -0.01], ["B", 2.41, 2.42, -0.01], ["B", -2.42, 0.01, -2.42], ["B", 2.42, -0.01, -2.42], ["B", -2.42, 0.01, 2.42], ["B", 2.42, -0.01, 2.42], ["B", -0.01, 2.42, -2.42], ["B", 0.01, -2.42, -2.42], ["B", 0.0, -2.42, 2.42], ["B", 0.0, 2.42, 2.42], ["B", -2.43, 2.43, -0.02], ["B", 2.43, -2.43, -0.02]]}}}, "notes": {"on all the methods": ["Charges from +3 to −1 were calculated, in a supercell of 54 atoms whose images lie 10.1 Å apart. There, at one mean-value k-point, away from Γ, VASP relaxed 57 defect structures with PBEsol, and then, with r²SCAN, the best at each charge that the defect held. A relaxation stops, often at its first step in the second functional, once it is predicted to gain under 4 meV more in the first or 8 meV in the second (16 after its first step), and that gain is counted. One that runs out of steps may have up to 50 meV left. The size correction (after Kumagai and Oba) uses a static permittivity of 9.4. Of the structures in PBEsol, 28 began from random distortions, at charges of +1, 0 and −1. Where PBEsol left other forms near the best there, the lowest few were relaxed in r²SCAN too. Last, five in PBEsol began from the best structure of a nearby charge. That stage found no clearly lower state that is counted.", "Only the nearest neighbours are listed, so longer bonds may be left out.", "Every value leaves out spin–orbit coupling, which in r²SCAN narrows the host's gap by 0.07 eV (5%).", "The host was relaxed with its symmetry kept. On a coarser k-mesh that both codes took, VASP's gap with the supercell's PAW files differs from our DFT code's in HSE06 by +0.004 eV (+0.2%), and in DD-RSH-CAM by +0.047 eV (+2.6%). The conduction-band bottom is set by our DFT code's gap, so depths below it from VASP's cells would change by as much against VASP's own.", "DD-RSH-CAM's share of exact exchange comes from the electronic permittivity in r²SCAN, and wasn't made self-consistent. Fitted to the screening in the random-phase approximation on r²SCAN's bands, its inverse range is 1.37 Å⁻¹.", "The search can still miss a lower structure. In 91 settled defects of a random sample, twelve further random starting structures at each charge that they held lowered the least energy at some Fermi level by over 0.1 eV in 11, in r²SCAN's first supercell. The median of those falls was 0.4 eV (17% of the gap), and the largest 1.9 eV. Counting unstable charges too, 27 of 424 states fell by over 0.1 eV. This record's values include no such further random structures.", "To scale any error here, 0.1 eV is 5.5% of this crystal's gap in HSE06. The tests and other runs of ours that the methods' notes cite mostly used earlier builds of the programs."], "on r²SCAN": ["Aligned by the mean electrostatic potential, HSE06's valence-band top lies 0.30 eV below r²SCAN's, and its conduction-band bottom 0.15 eV above r²SCAN's, whose gap is 1.37 eV with the supercell's settings. Unless it is said below, a deep level stays put while those edges move, so its depth changes by that edge's shift.", "With r²SCAN, VASP also relaxed the states that are stable or nearly so in a larger supercell, of 128 atoms whose images lie 13.5 Å apart, and corrected them likewise. That changed their energies by −0.13 eV at +1, −0.23 eV at 0 and −0.41 eV at −1. In that cell they and the perfect crystal were last relaxed with four k-points in place of one, which by itself changed their energies by up to 0.07 eV. The results include those changes, while the structures and the relaxation that follows a capture are the first cell's. Any other charge takes the change of the nearest one that was repeated. Counting from the valence-band top, the first cell alone gave (+1/0) at 0.77 eV; (0/−1) at 1.47 eV. A still larger cell might move (0/−1) and the formation energy by up to as much again, either way.", "At a charge of +1, with two unpaired electrons and 82% of the atoms' spin on one Mo, it has 4 As at 2.33 to 2.38 Å, where B had 4 As at 2.07 Å. At a charge of 0, with one unpaired electron and 81% of the atoms' spin on one Mo, it has 4 As at 2.30 to 2.34 Å, where B had 4 As at 2.07 Å. At a charge of −1, it has 4 As at 2.30 Å, where B had 4 As at 2.07 Å.", "These energies put the crystal 23 meV per atom above its competing phases of other formulas, which is within the functional's error, so it is taken as level with them, which narrows the chemical potentials' range or fixes them.", "The atoms then move, by 0.9 amu^½ Å in mass-weighted distance, and give 0.10 eV to phonons, so the emission peaks at 1.06 eV. By the forces that set off that motion, the phonons' mean energy is 50 meV, and so the Huang–Rhys factor is 2.0. That makes the band 0.16 eV wide at half its height in the cold, and 0.19 eV at 300 K. The two states' parabolas cross 2.8 eV up, which is the classical barrier to capture without light. Any error in HSE06's gap passes into these energies. Stiff modes rule the phonons' mean energy, so the Huang–Rhys factor is a lower bound. This isn't the light of a transition within Mo's own d or f shells, which wasn't calculated. In our tests of an earlier version of this method in GaN, emission peaks were 0.15 to 0.9 eV too low, or 4 to 26% of its gap. This capture's relaxation rests on one k-point in the first supercell, and has no usable check on more. ", "Where Mo has a partly filled d or f shell, its levels are less sure, since r²SCAN misplaces such a shell.", "With the Fermi level at the valence-band top, the formation energy is 6.18 eV at a charge of +3. By these runs that charge is never stable, and in a larger cell the defect may not keep it.", "The chemical potentials rest on energies at 0 K in r²SCAN, by our DFT code, of the elements, the host and any competing phases, each relaxed within its symmetry and searched for lower magnetic states in small cells. Those phases were picked from lists of known and predicted crystals by earlier calculations and learned potentials' estimates, so one may have been missed. Unmeasured cells that seem to be only the host with a little of the guest weren't counted."], "on HSE06": ["Our DFT code then relaxed the perfect cell and five of the defect's structures in HSE06, on the same lattice. The perfect cell's atoms hardly moved. The valence-band top is the perfect cell's highest level, moved by HSE06's step from its k-point to the true top, and the gap of 1.8 eV is HSE06's by our DFT code.", "At each structure's end our DFT code searched for a lower electronic state, with the net spin free. The atoms were held in that search, so it can miss a state that is lower only once they have moved. For the states that count it found none more than 0.03 eV lower.", "With r²SCAN, VASP also relaxed the states that are stable or nearly so in a larger supercell, of 128 atoms whose images lie 13.5 Å apart, and corrected them likewise. That changed their energies by −0.13 eV at +1, −0.23 eV at 0 and −0.41 eV at −1. In that cell they and the perfect crystal were last relaxed with four k-points in place of one, which by itself changed their energies by up to 0.07 eV. HSE06 wasn't run in that cell, and its energies at those charges are given the same changes. A still larger cell might move a level by up to as much again, either way. Any other charge takes the change of the nearest one that was repeated.", "Counting from the valence-band top, the study from r²SCAN's energies, in the same gap, has (+1/0) at 0.67 eV; (0/−1) at 1.29 eV.", "At a charge of +1, with two unpaired electrons and 81% of the atoms' spin on one Mo, it has 4 As at 2.33 to 2.38 Å, where B had 4 As at 2.07 Å. At a charge of 0, with one unpaired electron and 77% of the atoms' spin on one Mo, it has 4 As at 2.31 to 2.36 Å, where B had 4 As at 2.07 Å. At a charge of −1, it has 4 As at 2.28 to 2.31 Å, where B had 4 As at 2.07 Å.", "The defect's own relaxation in HSE06 gained 0.01 eV at +3, 0.02 eV at +2, 0.00 eV at +1, 0.00 eV at 0 and 0.01 eV at −1.", "By the forces that set off that motion, the phonons' mean energy is 53 meV, and so the Huang–Rhys factor is 1.5. That makes the band 0.16 eV wide at half its height in the cold, and 0.18 eV at 300 K. The two states' parabolas cross 4.0 eV up, which is the classical barrier to capture without light. Any error in HSE06's gap passes into these energies. Stiff modes rule the phonons' mean energy, so the Huang–Rhys factor is a lower bound. This isn't the light of a transition within Mo's own d or f shells, which wasn't calculated. This hybrid's light, as it's calculated here, wasn't checked against measurement. This capture's relaxation rests on one k-point in the first supercell, and has no usable check on more. ", "Where Mo has a partly filled d or f shell, its levels are less sure, since its starting structures and spins come from semilocal functionals, and a hybrid too can misplace such a shell."], "on DD-RSH-CAM": ["Our DFT code then relaxed the perfect cell and five of the defect's structures in DD-RSH-CAM, on the same lattice. The perfect cell's atoms hardly moved. The valence-band top is the perfect cell's highest level, moved by DD-RSH-CAM's step from its k-point to the true top, and the gap of 1.8 eV is DD-RSH-CAM's by our DFT code. DD-RSH-CAM's share of exact exchange falls from 100% at short range to 11% at long range, which is the inverse of the crystal's electronic permittivity, and is half way between at 0.3 Å.", "At each structure's end our DFT code searched for a lower electronic state, with the net spin free. The atoms were held in that search, so it can miss a state that is lower only once they have moved. For the states that count it found none more than 0.03 eV lower.", "With r²SCAN, VASP also relaxed the states that are stable or nearly so in a larger supercell, of 128 atoms whose images lie 13.5 Å apart, and corrected them likewise. That changed their energies by −0.13 eV at +1, −0.23 eV at 0 and −0.41 eV at −1. In that cell they and the perfect crystal were last relaxed with four k-points in place of one, which by itself changed their energies by up to 0.07 eV. DD-RSH-CAM wasn't run in that cell, and its energies at those charges are given the same changes. A still larger cell might move a level by up to as much again, either way. Any other charge takes the change of the nearest one that was repeated.", "Counting from the valence-band top, the study from r²SCAN's energies, in HSE06's gap of 1.8 eV, has (+1/0) at 0.67 eV; (0/−1) at 1.29 eV.", "At a charge of +1, with two unpaired electrons and 82% of the atoms' spin on one Mo, it has 4 As at 2.33 to 2.39 Å, where B had 4 As at 2.07 Å. At a charge of 0, with one unpaired electron and 78% of the atoms' spin on one Mo, it has 4 As at 2.30 to 2.34 Å, where B had 4 As at 2.07 Å. At a charge of −1, it has 4 As at 2.28 to 2.31 Å, where B had 4 As at 2.07 Å.", "The defect's own relaxation in DD-RSH-CAM gained 0.01 eV at +3, 0.02 eV at +2, 0.00 eV at +1, 0.00 eV at 0 and 0.00 eV at −1.", "The atoms then move, by 1.1 amu^½ Å in mass-weighted distance, and give 0.11 eV to phonons, so the emission peaks at 1.04 eV. By the forces that set off that motion, the phonons' mean energy is 52 meV, and so the Huang–Rhys factor is 2.1. That makes the band 0.18 eV wide at half its height in the cold, and 0.20 eV at 300 K. The two states' parabolas cross 2.5 eV up, which is the classical barrier to capture without light. Any error in DD-RSH-CAM's gap passes into these energies. Stiff modes rule the phonons' mean energy, so the Huang–Rhys factor is a lower bound. This isn't the light of a transition within Mo's own d or f shells, which wasn't calculated. This hybrid's light, as it's calculated here, wasn't checked against measurement. This capture's relaxation rests on one k-point in the first supercell, and has no usable check on more. ", "Where Mo has a partly filled d or f shell, its levels are less sure, since its starting structures and spins come from semilocal functionals, and a hybrid too can misplace such a shell."]}, "run_times": ["HSE06 single point, with a search for lower states, in our DFT code, 2 runs (54 atoms): 76 to 243 s each on 8 vCPUs (AMD EPYC, Intel Xeon).", "HSE06 relaxation, with a search for lower states, in our DFT code, 6 runs (54 atoms): 43 to 616 s each on 8 vCPUs (AMD EPYC, Intel Xeon).", "HSE06 band edges of the host in our DFT code (2 atoms): 4 s on 16 vCPUs (AMD EPYC).", "DD-RSH-CAM single point, with a search for lower states, in our DFT code, 2 runs (54 atoms): 85 to 303 s each on 8 vCPUs (AMD EPYC, Intel Xeon).", "DD-RSH-CAM relaxation, with a search for lower states, in our DFT code, 6 runs (54 atoms): 68 to 656 s each on 8 vCPUs (AMD EPYC, Intel Xeon).", "DD-RSH-CAM band edges of the host in our DFT code (2 atoms): 4 s on 16 vCPUs (AMD EPYC).", "HSE06 single point of a reference in our DFT code, 2 runs (1 to 12 atoms): 11 to 18 s each on 8 vCPUs (AMD EPYC).", "r²SCAN single point, with a search for lower states, in our DFT code, 4 runs (54 atoms): 23 to 71 s each on 8 vCPUs (AMD EPYC, Intel Xeon).", "r²SCAN single point of a reference in our DFT code, 2 runs (1 to 12 atoms): 4 s each on 8 vCPUs (AMD EPYC).", "G₀W₀ of the host in our DFT code (2 atoms): 28 s on 16 vCPUs (Intel Xeon).", "G₀W₀ of a doped supercell in our DFT code (54 atoms): 34 s on 16 vCPUs (AMD EPYC)."]}